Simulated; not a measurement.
{"formula": "Cu2Au3Zn4", "space_group": "Immm", "property": "Bader charges", "method": {"name": "r²SCAN, with Bader's analysis of the density", "program": "our DFT code", "known_error": "In our tests on over 100 crystals, our DFT code's and VASP's mean charges of an element differed by 0.01 e in the median, and by about 0.3 e at most, in perchlorates, where our DFT code's match a calculation with all the electrons."}, "notes": ["Sites are numbered by element in the order of the structure's list, and are given only where an element's atoms differ by 0.05 e or more.", "A Bader charge is not an oxidation state: in a salt it's usually smaller, and in an alloy it also counts how the atoms share the space.", "Our own script averages the atoms' charges, and gives any maximum of the density on a bond between two like atoms of a non-metal or metalloid to those atoms.", "Electrons between the atoms, as in an electride, count as an atom's unless the density has a maximum there.", "The values leave out spin–orbit coupling."], "values": {"mean_charges_e": {"Cu": 0.18, "Au": -0.6, "Zn": 0.36}, "charges_of_unlike_sites_e": {"Au1": -0.54, "Au2": -0.64}, "mean_basin_volumes_Å3": {"Cu": 11.7, "Au": 19.8, "Zn": 12.9}}, "structure": {"cell": {"a": 2.861, "b": 7.211, "c": 13.018}, "sites": [["Cu", "4g", 0, 0.3279, 0], ["Au", "2b", 0, 0.5, 0.5], ["Au", "4i", 0, 0, 0.3485], ["Zn", "8l", 0, 0.1775, 0.1679]], "relaxed_in": "r²SCAN", "starting_structure": "a calculated one from the Alexandria database"}, "ground_state": {"method": "r²SCAN", "program": "our DFT code", "energy_above_hull_meV_per_atom": 95, "magnetic_order": "none"}, "run_times": {"this_property": ["Our DFT code, r²SCAN single point with Bader charges (9 atoms, 640 k-points): 35 s on 4 vCPUs (Intel Xeon)."]}}